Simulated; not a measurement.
{"formula": "Hg2GeS", "space_group": "R3m", "property": "relaxed structure and formation energy", "method": {"name": "r²SCAN+rVV10", "program": "our DFT code", "known_error": "On layered crystals in our tests, it missed measured formation enthalpies by 0.08 eV per atom and volumes by 1.9% on average. Its competing phases and elements may have used any of our builds. Put on one zero, their energies agreed within 0.13 meV per atom in nine of ten, but about one magnetic run in fifty ended in another state."}, "notes": ["A learned potential took the relaxation's first steps, and DFT finished it. No distortion of lower symmetry was looked for, except any that an order of spins or orbitals brings, so the crystal may be unstable against one.", "The values with spin–orbit coupling rest on a further run, with no atom moved. All the others leave it out. In our tests on six compounds, our DFT code and VASP differed by 0.01 eV per atom on average in the coupling's effect on the formation energy.", "The hull is built from a list of measured and predicted phases of these elements, in the same method. Most of those were relaxed by a learned potential and then loosely by DFT, which in a few left the potential's cell as it was.", "A label such as Hg1 counts that element's sites, in the structure's order.", "Without spin–orbit coupling, a narrow gap in r²SCAN+rVV10 of a compound of Sb, Te, Hg or Tl can be too wide as well as too narrow.", "With spin–orbit coupling a gap in r²SCAN+rVV10 is usually too narrow, so it needn't be nearer the real one than the gap without."], "caution": "Some of these results are doubtful; see the notes after them.", "structure": {"cell": {"a": 3.409, "c": 30.264}, "sites": [["Hg", "3a", 0, 0, 0], ["Hg", "3a", 0, 0, 0.4242], ["Ge", "3a", 0, 0, 0.5688], ["S", "3a", 0, 0, 0.8569]], "relaxed_in": "r²SCAN+rVV10", "before_relaxation": {"source": "a calculated one from the Alexandria database", "space_group": "Cm", "cell": {"a": 6.048, "b": 3.491, "c": 10.97, "beta": 102.37}, "sites": [["Hg", "2a", 0, 0, 0], ["Hg", "2a", 0.4378, 0, 0.2784], ["Ge", "2a", 0.5577, 0, 0.7182], ["S", "2a", 0.8414, 0, 0.5906]]}}, "values": {"formation_energy_eV_per_atom": -0.079, "energy_above_hull_meV_per_atom": 71, "cohesive_energy_eV_per_atom": 2.23, "band_gap_eV": 0.56, "gap_is_direct": false, "least_direct_gap_eV": 1.06, "density_g_per_cm3": 8.27, "volume_Å3_per_atom": 25.38, "magnetic_order": "none", "formation_energy_with_spin_orbit_eV_per_atom": -0.05, "band_gap_with_spin_orbit_eV": 0.45, "least_direct_gap_with_spin_orbit_eV": 0.97, "dimensions_of_bonding": 2, "is_polar": true, "nearest_neighbours_Å": {"Ge–S": 2.4, "Hg–Hg": 3.38}, "neighbours": {"Hg1": "9 Hg (3 at 3.38 and 6 at 3.41 Å)", "Hg2": "9 Hg (3 at 3.38 and 6 at 3.41 Å)", "Ge": "3 S at 2.40 Å [GeS₃ trigonal pyramid]", "S": "3 Ge at 2.40 Å"}, "shortest_distances_of_other_pairs_Å": {"Ge–Ge": 3.41, "Hg–Ge": 3.56}, "lowest_mixture_of_other_formulas": [{"formula": "Hg", "share_of_atoms": 0.5}, {"formula": "GeS2", "space_group": "I-42d", "share_of_atoms": 0.375, "formation_energy_eV_per_atom": -0.399, "structure_is_from": "the Materials Project"}, {"formula": "Ge", "share_of_atoms": 0.125}], "energy_above_that_mixture_meV_per_atom": 71}, "notes_on_the_results": {"notes": ["With a gap as narrow as this crystal's, r²SCAN+rVV10 can put the wrong valley lowest, as it does in Ge.", "The crystal's relaxation began in space group Cm with 4 atoms in the primitive cell, and ended within 0.03 Å of the higher symmetry of space group R3m.", "Through its 3 S, Ge shares corners with 6 Ge (Ge–S–Ge 91°). That count leaves out Hg.", "The strongest bonds, judged by their lengths, form layers, and the shortest contact between those is Hg–Ge at 3.56 Å.", "The formation energy is relative to solid Hg, diamond Ge and orthorhombic S₈.", "Another structure of this formula, one from Alexandria in space group Cm, is level with the crystal, and has nearly the same volume.", "No moments survive from a start with parallel spins.", "The band gap is indirect, from a point near k = (0.28, 0.28, 0.01) to a point near k = (0.47, 0.01, 1.44). The least direct gap lies at a point near k = (0, 0.48, 1.13). Here k is in the reciprocal axes of the conventional cell."]}, "run_times": {"relaxation_and_ground_state": ["The learned potential PET-MAD, first guess at the structure, which DFT may not use (4 atoms): 11 s on 4 vCPUs (Intel Xeon).", "Our DFT code, r²SCAN+rVV10 single point, 2 runs (4 atoms): 9 s (120 k-points) and 13 s (98 k-points, spin-polarised) on 4 vCPUs (Intel Xeon).", "Our DFT code, r²SCAN+rVV10 relaxation (4 atoms, 98 k-points, 9 steps): 20 s on 4 vCPUs (Intel Xeon).", "Our DFT code, r²SCAN+rVV10 relaxation (4 atoms, 363 k-points, 7 steps): 18 s on 16 vCPUs (Intel Xeon).", "Our DFT code, r²SCAN+rVV10 single point with band energies (4 atoms, 225 k-points, bands at 360 k-points): 16 s on 16 vCPUs (Intel Xeon).", "Our DFT code, r²SCAN+rVV10 single point with band energies, 4 runs (4 atoms, 225 k-points): from 18 s (bands at 17 k-points) to 31 s (bands at 68 k-points) on 4 vCPUs (Intel Xeon), summing to 88 s.", "Our DFT code, r²SCAN+rVV10+SOC single point with band energies (4 atoms, 120 k-points, bands at 15 k-points): 33 s on 4 vCPUs (Intel Xeon).", "Our DFT code, r²SCAN+rVV10+SOC single point with band energies (4 atoms, 120 k-points, with a search for the band edges over many further k-points): 5 s on 16 vCPUs (AMD EPYC).", "Together these used 22 vCPU-minutes."]}}